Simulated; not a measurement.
{"formula": "ScGeTe3", "space_group": "P2_1/m", "property": "plasma frequency and Fermi velocity", "method": {"name": "r²SCAN+rVV10", "program": "The DFT code and BoltzTraP2 26.3.1", "known_error": "In our tests on 28 metals, its plasma frequencies missed the measured ones by 13% in the median and were mostly too high, most of all in the magnets Fe and FeSn, at 1.7 and 2.6 times the measured."}, "notes": ["BoltzTraP2 interpolated the bands from 202 irreducible k-points. The sums over the Fermi surface are at 300 K, without spin–orbit coupling. The plasma frequency is Drude's, unscreened. All electrons are taken to have one mean free path λ, which isn't calculated. Correlations that make electrons heavier are left out."], "values": {"plasma_frequency_eV": 2.06, "rms_fermi_velocity_1e5_m_per_s": 3.07, "resistivity_times_mean_free_path_1e-16_ohm_m2": 37.8, "lowest_plasma_frequency_eV": 1.42, "highest_plasma_frequency_eV": 2.67, "resistivity_times_mean_free_path_along_best_axis_1e-16_ohm_m2": 24.8, "resistivity_times_mean_free_path_along_worst_axis_1e-16_ohm_m2": 69.0}, "structure": {"cell": {"a": 6.945, "b": 4.152, "c": 10.236, "beta": 98.31}, "sites": [["Sc", "2e", 0.1151, 0.25, 0.1498], ["Ge", "2e", 0.2927, 0.25, 0.5372], ["Te", "2e", 0.5182, 0.25, 0.3152], ["Te", "2e", 0.7396, 0.25, 0.0017], ["Te", "2e", 0.9542, 0.25, 0.6562]], "relaxed_in": "r²SCAN+rVV10", "starting_structure": "a calculated one from the Alexandria database"}, "ground_state": {"method": "r²SCAN+rVV10", "program": "dft", "energy_above_hull_meV_per_atom": 100, "magnetic_order": "none"}, "notes_on_the_results": {"notes": ["The plasma frequency is 2.67 eV at 23° from [10−1], 1.91 along b and 1.42 along [101], with a root mean square of 2.06. On their own k-mesh, these sums have 0.50 states per eV and atom at the Fermi level.", "The resistivity times λ is 24.8 × 10⁻¹⁶ Ω m² at 23° from [10−1], 40.9 along b and 69.0 along [101], with a harmonic mean of 37.8."]}, "run_times": {"this_property": ["r²SCAN+rVV10 single point with band energies, 3 runs (10 atoms, 168 k-points): from 14 s (bands at 77 k-points) to 18 s (bands at 320 k-points) on 16 vCPUs (AMD EPYC), summing to 47 s.", "BoltzTraP2, band interpolation and Boltzmann transport, 2 runs (10 atoms, 4 bands): 3 s (77 irreducible k-points) and 3 s (202 irreducible k-points) on 4 vCPUs (AMD EPYC).", "Together these used 13 vCPU-minutes."]}}